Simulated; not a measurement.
{"formula": "K2BiScTe4", "space_group": "P2/m", "property": "effective masses", "method": {"name": "r²SCAN+rVV10 without spin–orbit coupling or phonons, as the bare bands' conductivity masses, averaged over each edge's carriers at 300 K", "program": "The DFT code and BoltzTraP2 26.3.1", "known_error": "Without spin–orbit coupling, masses in compounds of Tl, Pb, Bi, Po or At can be far off, and in our tests on two lead chalcogenides were about four times the measured ones or more."}, "notes": ["A carrier's mass is the harmonic mean over directions.", "The distance to the next band is the least at one k-point, among the states within 0.1 eV of the edge.", "Spin–orbit coupling on its heavy atoms can change the masses markedly.", "Coordinates of k are in the reciprocal axes of the conventional cell.", "The remaining notes are on the crystal's structure and ground state.", "Without spin–orbit coupling, the gap in r²SCAN+rVV10 of a compound of Pb, Bi or Po can be far wider than the real one, as it is in PbTe and Bi₂Te₃.", "With spin–orbit coupling a gap in r²SCAN+rVV10 is usually too narrow, so it needn't be nearer the real one than the gap without."], "caution": "Some of these results are doubtful; see the notes after them.", "structure": {"cell": {"a": 7.704, "b": 4.4, "c": 8.467, "beta": 107.2}, "sites": [["K", "1a", 0, 0, 0], ["K", "1e", 0.5, 0.5, 0], ["Bi", "1f", 0, 0.5, 0.5], ["Sc", "1g", 0.5, 0, 0.5], ["Te", "2m", 0.252, 0, 0.7097], ["Te", "2n", 0.2792, 0.5, 0.2975]], "relaxed_in": "r²SCAN+rVV10", "starting_structure": "a calculated one from the Alexandria database"}, "values": {"electron_mass_mₑ": 0.86, "electron_masses_by_direction_mₑ": {"along b": 0.36, "along [101]": 1.5, "at 7° from [10−1]": 24}, "electron_density_of_states_mass_mₑ": 1.8, "effective_density_of_conduction_states_at_300_K_per_cm3": 5.9e+19, "conduction_bottom_at": "Γ", "distance_to_the_next_conduction_band_eV": 0.13, "hole_mass_mₑ": 1.4, "hole_masses_by_direction_mₑ": {"at 2° from a": 0.91, "along b": 1.1, "at 2° from the normal to the ab plane": 5.3}, "hole_density_of_states_mass_mₑ": 1.8, "effective_density_of_valence_states_at_300_K_per_cm3": 6.3e+19, "valence_top_at": "zone-boundary point k = (0.5, 0, 0)", "distance_to_the_next_valence_band_eV": 0.0}, "ground_state": {"method": "r²SCAN+rVV10", "program": "dft", "energy_above_hull_meV_per_atom": 8, "magnetic_order": "none"}, "notes_on_the_results": {"notes": ["HSE06 puts the conduction bottom at zone-boundary point k = (0, 0, 0.5), so the electrons' masses may differ from these.", "With spin–orbit coupling the conduction bottom is at the zone-boundary point k = (0.5, 0, 0), so the electrons' masses may differ from these."]}, "run_times": {"this_property": ["r²SCAN+rVV10 single point with band energies, 6 runs (8 atoms, 36 k-points): from 5 s (bands at 63 k-points) to 27 s (bands at 320 k-points) on 16 vCPUs, summing to 72 s.", "BoltzTraP2, band interpolation and Boltzmann transport (8 atoms, 6 bands, 634 irreducible k-points): 25 s on 4 vCPUs (Intel Xeon).", "Together these used 21 vCPU-minutes."]}}